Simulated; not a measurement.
{"formula": "Mg3Al7Si4O22", "space_group": "Amm2", "property": "magnetic ground state among collinear orders", "method": {"name": "r²SCAN", "program": "dft", "known_error": "On insulators without a U in our tests, it told rightly whether a magnet has a net moment or is an antiferromagnet in 124 of 135, missed measured ordered moments by 0.4 μB on average, and gave an order to 9 of 22 that really have none. Its competing phases and elements may have used any of our builds. Put on one zero, their energies agreed within 0.13 meV per atom in nine of ten, but about one magnetic run in fifty ended in another state."}, "notes": ["The moments are spins alone, and a site's is that within a sphere whose radius is about 0.4 of its atom's shortest bond.", "A label such as O1 counts that element's sites, in the structure's order.", "Where the moments lie on non-metals, the gap in r²SCAN can be far narrower than a hybrid functional's."], "caution": "Some of these results are doubtful; see the notes after them.", "values": {"magnetic_order": "ferromagnetic", "kind_of_order_is_decided_in_this_method": false, "net_moment_μB_per_formula_unit": 1.0, "magnetisation_T": 0.031, "site_moments_μB": {"O1": 0.81, "O4": 0.8}, "list_of_orders": [{"order": "spins opposed in half of the O1–O4 pairs at 4.23 Å and half at 9.72 Å", "energy_meV_per_magnetic_atom": -0.1}, {"order": "parallel spins", "energy_meV_per_magnetic_atom": 0}, {"order": "spins opposed in none of the O1–O4 pairs at 4.23 Å and all at 9.72 Å", "energy_meV_per_magnetic_atom": 0.0}, {"order": "spins opposed in none of the O1–O4 pairs at 4.23 Å and half at 9.72 Å", "energy_meV_per_magnetic_atom": 0.0}, {"order": "spins opposed in all of the O1–O4 pairs at 4.23 Å and all at 9.72 Å", "energy_meV_per_magnetic_atom": 0.2}]}, "structure": {"cell": {"a": 6.723, "b": 16.095, "c": 13.717}, "sites": [["Mg", "2a", 0, 0, 0], ["Mg", "2b", 0.5, 0, 0.295], ["Mg", "4d", 0, 0.121, 0.5083], ["Mg", "4e", 0.5, 0.1188, 0.7777], ["Al", "4d", 0, 0.1847, 0.3127], ["Al", "4d", 0, 0.1863, 0.0055], ["Al", "4e", 0.5, 0.187, 0.2844], ["Al", "8f", 0.2484, 0.2126, 0.6485], ["Al", "8f", 0.2498, 0.0963, 0.1477], ["Si", "2a", 0, 0, 0.3051], ["Si", "2b", 0.5, 0, 0.9898], ["Si", "4d", 0, 0.0973, 0.795], ["Si", "4e", 0.5, 0.0986, 0.4989], ["Si", "4e", 0.5, 0.1798, 0.9757], ["O", "2a", 0, 0, 0.5516], ["O", "2a", 0, 0, 0.7689], ["O", "2b", 0.5, 0, 0.5204], ["O", "2b", 0.5, 0, 0.7393], ["O", "4c", 0.1973, 0, 0.2336], ["O", "4c", 0.3001, 0, 0.0566], ["O", "4d", 0, 0.0836, 0.3662], ["O", "4d", 0, 0.0985, 0.1002], ["O", "4d", 0, 0.0998, 0.9148], ["O", "4d", 0, 0.2293, 0.604], ["O", "4d", 0, 0.2355, 0.4192], ["O", "4e", 0.5, 0.084, 0.9252], ["O", "4e", 0.5, 0.0952, 0.1909], ["O", "4e", 0.5, 0.1033, 0.3783], ["O", "4e", 0.5, 0.2251, 0.6901], ["O", "4e", 0.5, 0.2331, 0.8793], ["O", "8f", 0.1982, 0.1406, 0.7501], ["O", "8f", 0.2166, 0.1844, 0.2386], ["O", "8f", 0.2999, 0.1803, 0.0449], ["O", "8f", 0.3019, 0.1414, 0.5455]], "relaxed_in": "r²SCAN", "starting_structure": "a calculated one from the Alexandria database"}, "ground_state": {"method": "r²SCAN", "program": "dft", "energy_above_hull_meV_per_atom": 52}, "notes_on_the_results": {"notes": ["By their coarse meshes of k-points, the list's energies can be several meV off.", "The lowest orders that were compared lie within 1 meV per magnetic atom of each other, so in this method the crystal would order only below about 10 K, if at all, unless other pairs of spins couple more strongly.", "The magnetic order is undecided, since the lowest states are too close to rank with confidence. One of them has opposed spins and no net moment, and the values are for another.", "No state is clearly lower than this one, of those found from eight collinear starts. The list's distances and energies, per magnetic atom, are from rougher runs with fewer k-points, on the structure relaxed from parallel spins. With the full k-points, and relaxed only where that promised a gain, the best other state lies 0.1 meV per magnetic atom lower. That is so slight that parallel spins are shown by convention. The gap depends on the order: in r²SCAN and on the same k-points, another state, with opposed spins and no net moment, has a gap that is 0.06 eV wider. The list leaves out further states, from +0.2 up. The atoms that count as magnetic here are 5% of the O."]}}